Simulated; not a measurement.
{"formula": "KLiPa2S6", "space_group": "R3", "property": "refractive index and optical absorption", "method": {"name": "r²SCAN+rVV10 by independent particles, moved to HSE06's gap, without excitons, local fields, phonons or spin–orbit coupling", "program": "dft", "known_error": "In our tests on 54 crystals with direct gaps over 1.2 eV, it missed the refractive index measured below the gap by 3% on average, while Abbe numbers were about a quarter too high, and absorption near the edge was often only half the measured."}, "notes": ["If p, d or f levels of Pa form a band edge, spin–orbit coupling mixes them, which can brighten a weak or forbidden transition, though not one that parity forbids. r²SCAN+rVV10 misplaces the f levels of Pa, so the transitions from or to them are unreliable.", "The onsets share the error of HSE06's gap. In our three tests on gaps that end in an empty f level, HSE06 without spin–orbit coupling lay 0 to 1.1 eV above the measured optical gap.", "Coordinates of k are in the reciprocal axes of the conventional cell.", "The remaining notes are on the crystal's structure and ground state.", "Few compounds of Pa have been made, so a missing competing phase is likelier than usual.", "The gap in r²SCAN+rVV10 is typically 20 to 30% too narrow, by our tests.", "With spin–orbit coupling a gap in r²SCAN+rVV10 is usually too narrow, so it needn't be nearer the real one than the gap without."], "caution": "Some of these results are doubtful; see the notes after them.", "structure": {"cell": {"a": 6.994, "c": 18.066}, "sites": [["K", "3a", 0, 0, 0], ["Li", "3a", 0, 0, 0.4478], ["Pa", "3a", 0, 0, 0.2512], ["Pa", "3a", 0, 0, 0.7618], ["S", "9b", 0.0018, 0.3654, 0.5077], ["S", "9b", 0.0075, 0.5703, 0.0099]], "relaxed_in": "r²SCAN+rVV10", "starting_structure": "a calculated one from the Alexandria database"}, "values": {"refractive_index_at_long_wavelengths": 2.62, "electronic_permittivity": 6.87, "refractive_index_at_589_nm": 3.07, "refractive_index_at_589_nm_by_polarisation": {"across c": 3.05, "along c": 3.09}, "birefringence_at_long_wavelengths": 0.03, "birefringence_at_589_nm": 0.042, "abbe_number": null, "onset_of_direct_absorption_at_1_per_μm_eV": 2.54, "onset_above_band_gap_eV": 0.0, "onset_of_direct_absorption_at_10_per_μm_eV": 2.56, "direct_absorption_at_589_nm_per_μm": 0, "efficiency_of_an_ideal_solar_cell_0.5_μm_thick_by_direct_absorption_percent": 11.8}, "ground_state": {"method": "r²SCAN+rVV10", "program": "dft", "energy_above_hull_meV_per_atom": 73, "magnetic_order": "none"}, "notes_on_the_results": {"notes": ["Every transition is moved up by 0.68 eV, which makes the least direct gap 2.54 eV, as in HSE06. That is also its band gap, to within 0.02 eV.", "The transition across r²SCAN+rVV10's least direct gap, at a point near k = (0.11, 0, 0.28), is weak: its Kane energy 2|p|²/m is 0.22 eV, as a mean over polarisations (0.33 across c and 0.01 along c). The first transition at that point whose mean Kane energy is 1 eV or more lies 1.91 eV higher. But absorption is strong just above that gap, so the transition across the least direct gap doesn't describe the edge.", "Up to 10 eV, the mean ε₂, smoothed by 0.1 eV, has peaks of 9.6 at 2.8 eV, 7.0 at 5.4 eV and 5.2 at 9.1 eV.", "The mean index rises by 1.2603 from 656 to 486 nm, for an Abbe number of 1.6, which doesn't count, since the crystal absorbs at or near those wavelengths.", "Sunlight (AM1.5G) offers 5.8 mA/cm² above the band gap of 2.53 eV, of which a film 500 nm thick on a mirror, with no reflection at its front, absorbs 5.7. With only the radiative loss of a perfect absorber with that gap, a film's efficiency would be 11.8%.", "Spin–orbit coupling, which is left out, narrows the least direct gap by 0.24 eV, and may move the onsets by as much."]}, "run_times": {"this_property": ["HSE06 single point with band energies (10 atoms, 50 k-points, bands at 6 k-points): 1.9 min on 16 vCPUs (Intel Xeon).", "r²SCAN+rVV10 single point with independent-particle optics (10 atoms, 4×4×4 k-mesh, 108 bands, k·p interpolation between the k-points): 63 s on 4 vCPUs (Intel Xeon).", "r²SCAN+rVV10 single point with independent-particle optics (10 atoms, 4×4×4 k-mesh, 1 k-point for the optics, 43 empty bands): 44 s on 4 vCPUs (Intel Xeon).", "Together these used 37 vCPU-minutes."]}}